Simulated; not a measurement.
{"formula": "EuRh3B2", "space_group": "P6/mmm", "property": "relaxed structure and formation energy", "method": {"name": "r²SCAN", "program": "dft", "known_error": "On alloys and other crystals with few anions or none in our tests, it missed measured formation enthalpies by 0.05 eV per atom and volumes by 1.5% on average. Its competing phases and elements may have used one too. Put on one zero, their energies agreed within 0.13 meV per atom in nine of ten, but about one magnetic run in fifty ended in another state."}, "notes": ["A learned potential took the relaxation's first steps, and DFT finished it. No distortion of lower symmetry was looked for, except any that an order of spins or orbitals brings, so the crystal may be unstable against one.", "The hull is built from a list of measured and predicted phases of these elements, in the same method. Most of those were relaxed by a learned potential and then loosely by DFT, which in a few left the potential's cell as it was.", "In our tests the cohesive energies of 22 transition metals missed by 0.4 eV per atom on average, and a compound carries its elements' errors in proportion.", "The states at the Fermi level are averaged over about 0.1 eV.", "Our list of phases has no other structure of this formula, so none was compared.", "r²SCAN puts Eu's filled 4f levels too high, which narrows the gap of a compound of divalent Eu or closes it, and its volume can be 5% too small. It also binds trivalent Eu too weakly, by about 0.6 eV for each Eu atom beyond its usual error, in our test against measurement.", "r²SCAN can choose the wrong magnetic order in a metal."], "structure": {"cell": {"a": 5.609, "c": 2.929}, "sites": [["Eu", "1a", 0, 0, 0], ["Rh", "3g", 0.5, 0, 0.5], ["B", "2c", "1/3", "2/3", 0]], "relaxed_in": "r²SCAN", "before_relaxation": {"source": "a measured one from the Crystallography Open Database", "space_group": "P6/mmm", "cell": {"a": 5.601, "c": 2.906}, "sites": [["Eu", "1a", 0, 0, 0], ["Rh", "3g", 0.5, 0, 0.5], ["B", "2c", "1/3", "2/3", 0]]}}, "values": {"formation_energy_eV_per_atom": -0.676, "energy_above_hull_meV_per_atom": 0, "cohesive_energy_eV_per_atom": 5.82, "band_gap_eV": 0.0, "states_at_fermi_level_per_eV_per_atom": 0.42, "unenhanced_sommerfeld_coefficient_mJ_per_K2_per_mol_of_atoms": 1.0, "density_g_per_cm3": 10.04, "volume_Å3_per_atom": 13.3, "magnetic_order": "ferromagnetic", "kind_of_order_is_decided_in_this_method": true, "net_moment_μB_per_formula_unit": 6.94, "dimensions_of_bonding": 3, "is_polar": false, "nearest_neighbours_Å": {"Rh–B": 2.18, "Eu–Eu": 2.93}, "neighbours": {"Eu": "2 Eu at 2.93 Å, 12 Rh at 3.16 Å and 6 B at 3.24 Å", "Rh": "4 B at 2.18 Å, 6 Rh (4 at 2.80 and 2 at 2.93 Å) and 4 Eu at 3.16 Å", "B": "6 Rh at 2.18 Å and 3 Eu at 3.24 Å"}, "lowest_mixture_of_other_formulas": [{"formula": "Eu5Rh14B10", "space_group": "Fmmm", "share_of_atoms": 0.691, "formation_energy_eV_per_atom": -0.693, "structure_is_by_analogy": true}, {"formula": "Eu2Rh9B6", "space_group": "P6/mmm", "share_of_atoms": 0.202, "formation_energy_eV_per_atom": -0.618, "structure_is_by_analogy": true}, {"formula": "Eu2Rh5B2", "space_group": "R-3m", "share_of_atoms": 0.107, "formation_energy_eV_per_atom": -0.625, "structure_is_by_analogy": true}], "energy_above_that_mixture_meV_per_atom": -6}, "measured": ["Measured at an unlisted temperature: a = 5.601 Å and c = 2.906 Å (Ku et al., Solid State Communications, 1980; COD 1510675). The relaxed volume is 1.1% larger.", "Measured on EuRh3B2 (phase not stated): saturation moment per atom 0.0933 μB (ground state).", "Measured: volume 13.03 Å³/atom (diffraction)."], "notes_on_the_results": {"notes": ["The formation energy is relative to distorted bcc Eu (antiferromagnetic in r²SCAN), fcc Rh and α-rhombohedral B.", "The relaxed crystal is itself among the listed phases, one from the Materials Project, and the Materials Project or the COD lists a sample in its space group."]}, "run_times": {"relaxation_and_ground_state": ["r²SCAN single point, 9 runs (spin-polarised): from 9 s (6 atoms, 128 k-points) to 16 s (6 atoms, 1,700 k-points) on 4 vCPUs (AMD EPYC), summing to 1.8 min.", "r²SCAN single point, 5 runs (spin-polarised): from 11 s (12 atoms, 384 k-points, light settings) to 41 s (24 atoms, 192 k-points, light settings) on 16 vCPUs, summing to 1.7 min.", "r²SCAN relaxation (6 atoms, 637 k-points, spin-polarised, 5 steps): 6 s on 16 vCPUs (AMD EPYC).", "r²SCAN single point with band energies (6 atoms, 1,700 k-points, bands at 228 k-points, spin-polarised): 16 s on 16 vCPUs (AMD EPYC).", "Together these used 40 vCPU-minutes."]}}